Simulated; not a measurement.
{"formula": "Li3Ca2NpS6", "space_group": "C2/m", "property": "relaxed structure and formation energy", "method": {"name": "r²SCAN", "program": "dft", "known_error": "On compounds of Pa to Cm in our tests, with or without rVV10, it missed over 50 measured formation enthalpies by 0.07 to 0.08 eV per atom and 147 volumes by 2.2% on average."}, "notes": ["A learned potential took the relaxation's first steps, and DFT finished it. No distortion of lower symmetry was looked for, except any that an order of spins or orbitals brings, so the crystal may be unstable against one.", "The values with spin–orbit coupling rest on a further run, with no atom moved and the spins started along c. All the others leave it out. With Pa to Cm we haven't tested the coupling's effect on the formation energy against measurement, and it can differ much between functionals and between programs.", "The hull is built from a list of measured and predicted phases of these elements, in the same method. Most of those were relaxed by a learned potential and then loosely by DFT, which in a few left the potential's cell as it was.", "In our tests the cohesive energies of Th to Cm missed by up to 1 eV per atom.", "A label such as Li1 counts that element's sites, in the structure's order.", "The formation energy is relative to bcc Li, fcc Ca, α-Np and orthorhombic S₈.", "Our list of phases has no other structure of this formula, so none was compared.", "A partly filled 5f shell has several states in r²SCAN, and a calculation can end in one that is up to 0.1 eV per atom above the lowest, with another gap and another ranking of the magnetic orders.", "The moments on neptunium are the spins alone, without the orbital moment, which opposes the spin and is usually as large or larger. The real moments on neptunium, and their order, may be quite different, or they may vanish.", "Neptunium has no stable isotope, so this crystal is radioactive.", "r²SCAN can choose the wrong magnetic order, or give one to a crystal that really has none."], "caution": "Some of these results are doubtful; see the notes after them.", "values": {"formation_energy_eV_per_atom": -1.828, "energy_above_hull_meV_per_atom": 40, "cohesive_energy_eV_per_atom": 4.41, "band_gap_eV": 0.87, "gap_is_direct": false, "least_direct_gap_eV": 0.9, "density_g_per_cm3": 3.54, "volume_Å3_per_atom": 20.74, "magnetic_order": "antiferromagnetic", "kind_of_order_is_decided_in_this_method": false, "net_moment_μB_per_formula_unit": 0.0, "formation_energy_with_spin_orbit_eV_per_atom": -1.835, "band_gap_with_spin_orbit_eV": 0.85, "dimensions_of_bonding": 3, "is_polar": false, "nearest_neighbours_Å": {"Li–S": 2.57, "Np–S": 2.63, "Ca–S": 2.8}, "neighbours": {"Li1": "6 S (4 at 2.70 and 2 at 2.83 Å) [LiS₆ octahedron, angles 86 to 94°]", "Li2": "6 S (2 at 2.57, 2 at 2.65 and 2 at 3.08 Å) [LiS₆ octahedron, uneven bonds, angles 80 to 95°]", "Ca": "6 S (2 at 2.80, 2 at 2.81 and 2 at 2.82 Å) [CaS₆ octahedron, angles 83 to 94°]", "Np": "6 S at 2.63 Å [NpS₆ octahedron]", "S1": "3 Li (2 at 2.57 and 1 at 2.83 Å), 1 Np at 2.63 Å and 2 Ca at 2.80 Å", "S2": "1 Np at 2.63 Å, 3 Li (1 at 2.65, 1 at 2.70 and 1 at 3.08 Å) and 2 Ca at 2.81 and 2.82 Å"}, "shortest_distances_of_other_pairs_Å": {"Li–Li": 3.47, "Li–Np": 3.69, "Li–Ca": 3.82, "Ca–Ca": 3.92, "Ca–Np": 3.94}, "lowest_mixture_of_other_formulas": [{"formula": "CaS", "space_group": "Fm-3m", "share_of_atoms": 0.333, "formation_energy_eV_per_atom": -2.461, "structure_is_from": "the Materials Project"}, {"formula": "Li2S", "space_group": "Fm-3m", "share_of_atoms": 0.25, "formation_energy_eV_per_atom": -1.511, "structure_is_from": "the Materials Project"}, {"formula": "Li2NpS3", "space_group": "Cmmm", "share_of_atoms": 0.25, "formation_energy_eV_per_atom": -1.715, "structure_is_from": "our own calculations"}, {"formula": "NpS3", "space_group": "P2_1/m", "share_of_atoms": 0.167, "formation_energy_eV_per_atom": -1.451, "structure_is_by_analogy": true}], "energy_above_that_mixture_meV_per_atom": 40}, "structure": {"cell": {"a": 6.831, "b": 11.88, "c": 6.511, "beta": 109.63}, "sites": [["Li", "2a", 0, 0, 0], ["Li", "4g", 0, 0.354, 0], ["Ca", "4h", 0, 0.1687, 0.5], ["Np", "2d", 0, 0.5, 0.5], ["S", "4i", 0.262, 0, 0.7436], ["S", "8j", 0.2368, 0.3453, 0.7516]], "relaxed_in": "r²SCAN", "before_relaxation": {"source": "a calculated one from the Alexandria database", "space_group": "C2/m", "cell": {"a": 6.814, "b": 11.923, "c": 6.521, "beta": 109.71}, "sites": [["Li", "2a", 0, 0, 0], ["Li", "4g", 0, 0.3519, 0], ["Ca", "4h", 0, 0.1687, 0.5], ["Np", "2d", 0, 0.5, 0.5], ["S", "4i", 0.2641, 0, 0.744], ["S", "8j", 0.2358, 0.3454, 0.7522]]}}, "notes_on_the_results": {"notes": ["Through its 6 S, each Li shares edges with 6 Li, 4 Ca and 2 Np, and corners with 4 Ca and 2 Np. Through its 6 S, Ca shares edges with 6 Li, 3 Ca and 3 Np, and corners with 6 Li. Through its 6 S, Np shares edges with 6 Li and 6 Ca, and corners with 6 Li.", "The magnetic order is undecided, since the lowest states are too close to rank with confidence.", "The gap depends on the order: in r²SCAN and on the same k-points, another state, with a net moment of 2.0 μB per formula unit, has a gap that is 0.09 eV narrower.", "Its gap is called direct or indirect in the zone of the magnetic cell, which is twice as large as the crystal's primitive cell and folds its bands. r²SCAN puts the filled 5f levels of neptunium too high and the empty ones too low, so the real gap may be much wider than r²SCAN's."]}, "run_times": {"relaxation_and_ground_state": ["The learned potential PET-OMat, first guess at the structure, which DFT may not use (12 atoms): 8 s on 4 vCPUs (AMD EPYC).", "r²SCAN single point, 4 runs (12 atoms): from 17 s (80 k-points, light settings) to 87 s (80 k-points, spin-polarised, light settings) on 4 vCPUs (Intel Xeon), summing to 4.2 min.", "r²SCAN single point, 11 runs (spin-polarised): from 23 s (24 atoms, 40 k-points, light settings) to 87 s (48 atoms, 20 k-points, light settings) on 16 vCPUs (Intel Xeon), summing to 8.7 min.", "r²SCAN relaxation (12 atoms, 80 k-points, spin-polarised, 6 steps): 1.9 min on 16 vCPUs (Intel Xeon).", "r²SCAN single point with band energies, 4 runs (24 atoms, spin-polarised): from 47 s (32 k-points, bands at 11 k-points) to 2.4 min (96 k-points, bands at 132 k-points) on 16 vCPUs (Intel Xeon), summing to 7.1 min.", "r²SCAN+SOC single point with band energies (24 atoms, 32 k-points, bands at 11 k-points): 6.0 min on 16 vCPUs (Intel Xeon).", "Together these used 6.6 vCPU-hours."]}}